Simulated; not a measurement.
{"formula": "K4NaAuP2", "space_group": "P6_3/mmc", "property": "Bader charges", "method": {"name": "r²SCAN+rVV10, with Bader's analysis of the density", "program": "our DFT code", "known_error": "In our tests on over 100 crystals, our DFT code's and VASP's mean charges of an element differed by 0.01 e in the median, and by about 0.3 e at most, in perchlorates, where our DFT code's match a calculation with all the electrons."}, "notes": ["A Bader charge is not an oxidation state: in a salt it's usually smaller, and in an alloy it also counts how the atoms share the space.", "Our own script averages the atoms' charges, and gives any maximum of the density on a bond between two like atoms of a non-metal or metalloid to those atoms.", "The values leave out spin–orbit coupling."], "caution": "The crystal's structure or ground state is in some doubt; see the notes after the results.", "structure": {"cell": {"a": 5.475, "c": 18.625}, "sites": [["K", "4e", 0, 0, 0.1517], ["K", "4f", "1/3", "2/3", 0.0506], ["Na", "2c", "1/3", "2/3", 0.25], ["Au", "2d", "1/3", "2/3", 0.75], ["P", "4f", "1/3", "2/3", 0.6226]], "relaxed_in": "r²SCAN+rVV10", "starting_structure": "a calculated one, made by putting other elements into a structure from the Materials Project or the Crystallography Open Database and relaxing it with the learned potential PET-OMat"}, "values": {"mean_charges_e": {"K": 0.72, "Na": 0.82, "Au": -0.88, "P": -1.41}, "mean_basin_volumes_Å3": {"K": 24.3, "Na": 12.6, "Au": 39.1, "P": 46.0}}, "ground_state": {"method": "r²SCAN+rVV10", "program": "our DFT code", "energy_above_hull_meV_per_atom": 46, "magnetic_order": "none"}, "notes_on_the_results": {"notes": ["The remaining notes are on the crystal's structure and ground state.", "At its size, the gap in r²SCAN+rVV10 is typically 20 to 40% too narrow, by our tests, and can be under half the real one."]}, "run_times": {"this_property": ["Our DFT code, r²SCAN+rVV10 single point with Bader charges (16 atoms, 98 k-points): 43 s on 4 vCPUs (Intel Xeon)."]}}